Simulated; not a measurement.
{"formula": "Na3CeF7", "space_group": "Cm", "property": "electric field gradients and quadrupole couplings", "method": {"name": "r²SCAN", "program": "dft", "known_error": "In our tests on 74 crystals, 83 quadrupole couplings of various elements lay typically 10% from the measured ones, and within 25% four times in five, though small ones can be far off."}, "notes": ["The gradients are for atoms at rest. Vzz is the tensor's principal value of largest size. A coupling is the size of eQVzz/h, for the isotope's tabulated quadrupole moment Q (Stone, IAEA, INDC(NDS)-0833, 2021). A site's number counts its element's sites in the structure's order.", "Spin–orbit coupling is left out, which can move the gradients at and beside Ce. In our tests it moved some heavy elements' by next to nothing, and Bi's in Bi₂Se₃ by over half.", "The remaining notes are on the crystal's structure and ground state.", "The gap of a halide in r²SCAN is typically 25 to 35% too narrow, by our tests."], "caution": "Some of these results are doubtful; see the notes after them.", "structure": {"cell": {"a": 8.163, "b": 7.467, "c": 6.902, "beta": 128.79}, "sites": [["Na", "2a", 0, 0, 0], ["Na", "4b", -0.0077, 0.2746, 0.5593], ["Ce", "2a", 0.4547, 0, 0.0035], ["F", "2a", 0.1026, 0, 0.7608], ["F", "2a", 0.3926, 0, 0.2763], ["F", "2a", 0.6548, 0, 0.8825], ["F", "4b", 0.1468, 0.2761, 0.2444], ["F", "4b", 0.3402, 0.2354, 0.7524]], "relaxed_in": "r²SCAN", "starting_structure": "a calculated one from the Materials Project"}, "values": {"sites": {"Na1": {"Vzz_1e21_V_per_m2": 0.37, "asymmetry": 0.16, "Vzz_axis": "at 39° to its shortest bond (to F)", "isotope": "23Na", "quadrupole_coupling_size_MHz": 0.936, "highest_NQR_line_MHz": 0.47}, "Na2": {"Vzz_1e21_V_per_m2": 1.21, "asymmetry": 0.49, "Vzz_axis": "at 73° to its shortest bond (to F)", "isotope": "23Na", "quadrupole_coupling_size_MHz": 3.05, "highest_NQR_line_MHz": 1.58}, "Ce": {"Vzz_1e21_V_per_m2": 5.69, "asymmetry": 0.8}, "F1": {"Vzz_1e21_V_per_m2": 2.67, "asymmetry": 0.08}, "F2": {"Vzz_1e21_V_per_m2": 3.31, "asymmetry": 0.06}, "F3": {"Vzz_1e21_V_per_m2": 2.41, "asymmetry": 0.95}, "F4": {"Vzz_1e21_V_per_m2": -2.8, "asymmetry": 0.83}, "F5": {"Vzz_1e21_V_per_m2": 2.91, "asymmetry": 0.56}}}, "ground_state": {"method": "r²SCAN", "program": "dft", "energy_above_hull_meV_per_atom": 25, "magnetic_order": "none"}, "notes_on_the_results": {"notes": ["Where the asymmetry is near 1, Vzz's sign and axis say little."]}, "run_times": {"this_property": ["r²SCAN single point with electric field gradients (11 atoms, 245 k-points): 55 s on 4 vCPUs (Intel Xeon)."]}}